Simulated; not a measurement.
{"formula": "Li4BeO3", "space_group": "Cc", "property": "electric field gradients and quadrupole couplings", "method": {"name": "r²SCAN", "program": "dft", "known_error": "In our tests on 74 crystals, 83 quadrupole couplings of various elements lay typically 10% from the measured ones, and within 25% four times in five, though small ones can be far off."}, "notes": ["The gradients are for atoms at rest. Vzz is the tensor's principal value of largest size. A coupling is the size of eQVzz/h, for the isotope's tabulated quadrupole moment Q (Stone, IAEA, INDC(NDS)-0833, 2021). A site's number counts its element's sites in the structure's order.", "The remaining notes are on the crystal's structure and ground state.", "Another structure of this formula, one from our own calculations in space group P-1, lies 24 meV per atom below the crystal.", "The gap in r²SCAN is typically 20 to 30% too narrow, by our tests."], "caution": "Some of these results are doubtful; see the notes after them.", "values": {"sites": {"Li1": {"Vzz_1e21_V_per_m2": 0.29, "asymmetry": 0.95, "Vzz_axis": "at 77° to its shortest bond (to O)", "isotope": "7Li", "quadrupole_coupling_size_MHz": 0.283, "highest_NQR_line_MHz": 0.161}, "Li2": {"Vzz_1e21_V_per_m2": 0.2, "asymmetry": 0.1, "Vzz_axis": "at 64° to its shortest bond (to O)", "isotope": "7Li", "quadrupole_coupling_size_MHz": 0.195, "highest_NQR_line_MHz": 0.098}, "Li3": {"Vzz_1e21_V_per_m2": 0.32, "asymmetry": 0.5, "Vzz_axis": "at 81° to its shortest bond (to O)", "isotope": "7Li", "quadrupole_coupling_size_MHz": 0.311, "highest_NQR_line_MHz": 0.162}, "Li4": {"Vzz_1e21_V_per_m2": 0.44, "asymmetry": 0.1, "Vzz_axis": "at 81° to its shortest bond (to O)", "isotope": "7Li", "quadrupole_coupling_size_MHz": 0.426, "highest_NQR_line_MHz": 0.213}, "Be": {"Vzz_1e21_V_per_m2": 1.27, "asymmetry": 0.19, "isotope": "9Be", "quadrupole_coupling_size_MHz": 1.62, "highest_NQR_line_MHz": 0.816}, "O1": {"Vzz_1e21_V_per_m2": -3.21, "asymmetry": 0.54, "isotope": "17O", "quadrupole_coupling_size_MHz": 1.99, "highest_NQR_line_MHz": 0.568}, "O2": {"Vzz_1e21_V_per_m2": -2.35, "asymmetry": 0.41, "isotope": "17O", "quadrupole_coupling_size_MHz": 1.45, "highest_NQR_line_MHz": 0.423}, "O3": {"Vzz_1e21_V_per_m2": 1.63, "asymmetry": 0.69, "isotope": "17O", "quadrupole_coupling_size_MHz": 1.01, "highest_NQR_line_MHz": 0.281}}}, "structure": {"cell": {"a": 9.499, "b": 4.715, "c": 6.647, "beta": 112.78}, "sites": [["Li", "4a", 0, 0.1498, 0], ["Li", "4a", 0.0825, 0.2703, 0.714], ["Li", "4a", 0.2143, 0.1982, 0.4601], ["Li", "4a", 0.4096, 0.1663, 0.8197], ["Be", "4a", 0.2489, 0.3357, 0.119], ["O", "4a", 0.0969, 0.4906, 0.9754], ["O", "4a", 0.2264, 0.0381, 0.2018], ["O", "4a", 0.4035, 0.4831, 0.1707]], "relaxed_in": "r²SCAN", "starting_structure": "a calculated one from the Alexandria database"}, "ground_state": {"method": "r²SCAN", "program": "dft", "energy_above_hull_meV_per_atom": 29, "magnetic_order": "none"}, "notes_on_the_results": {"notes": ["Where the asymmetry is near 1, Vzz's sign and axis say little."]}, "run_times": {"this_property": ["r²SCAN single point with electric field gradients (16 atoms, 288 k-points): 6 s on 16 vCPUs (Intel Xeon)."]}}